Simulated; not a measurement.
{"formula": "VC2PO5NH6", "space_group": "P2_1/c", "property": "a calculation that gave no result", "of": {"calculation": "magnetocrystalline anisotropy", "settings": {"functional": "r2SCAN", "self-consistent": false}}, "method": {"name": "magnetocrystalline anisotropy, for the crystal as relaxed in r²SCAN+U+rVV10 (U = 1 eV on V)", "program": "dft"}, "notes": ["The remaining notes are on the crystal's structure and ground state.", "r²SCAN+U+rVV10 can choose the wrong magnetic order, or give one to a crystal that really has none.", "A U can give moments to a compound with one d electron that really has none, as it does the metal SrVO₃, and VO₂, whose ions really pair."], "caution": "The crystal's structure or ground state is in some doubt; see the notes after the results.", "structure": {"cell": {"a": 8.813, "b": 8.188, "c": 8.449, "beta": 111.23}, "sites": [["N", "4e", 0.1388, 0.0695, 0.4745], ["H", "4e", 0.0329, 0.6662, 0.2495], ["H", "4e", 0.0517, 0.7342, 0.0576], ["H", "4e", 0.129, 0.1101, 0.7144], ["H", "4e", 0.1738, 0.5196, 0.9079], ["H", "4e", 0.2252, 0.162, 0.4928], ["H", "4e", 0.2724, 0.5389, 0.2091], ["V", "4e", 0.3398, 0.0374, 0.1758], ["C", "4e", 0.0289, 0.6288, 0.1248], ["C", "4e", 0.15, 0.0065, 0.6439], ["P", "4e", 0.4424, 0.7334, 0.9795], ["O", "4e", 0.1617, 0.1093, 0.1419], ["O", "4e", 0.3215, 0.6501, 0.821], ["O", "4e", 0.3556, 0.6138, 0.5095], ["O", "4e", 0.3981, 0.2173, 0.0425], ["O", "4e", 0.4833, 0.6151, 0.1306]], "relaxed_in": "r²SCAN+U+rVV10 (U = 1 eV on V)", "starting_structure": "a measured one from the Crystallography Open Database"}, "ground_state": {"method": "r²SCAN+U+rVV10", "program": "dft", "energy_above_hull_meV_per_atom": 95, "magnetic_order": "antiferromagnetic", "kind_of_order_is_decided_in_this_method": false}, "notes_on_the_results": {"notes": ["The anisotropy is not settled, since second variation couldn't be solved, and self-consistent runs alone aren't made for an order of so low a symmetry. The finest k-mesh has 27 points, with a smearing of 0.05 eV.", "The remaining notes are on the crystal's structure and ground state.", "The magnetic order is undecided, since the lowest states are too close to rank with confidence.", "The gap depends on the order: in r²SCAN+U+rVV10 and on the same k-points, another state, with a net moment of 0.5 μB per formula unit, has a gap that is 0.09 eV narrower."]}, "run_times": {"this_calculation": ["r²SCAN single point with force-theorem magnetic anisotropy, stopped by an error (64 atoms, 3×3×3 k-mesh, spin-polarised): 2.8 min on 16 vCPUs (AMD EPYC).", "r²SCAN single point (64 atoms, 3×3×3 k-mesh, spin-polarised): 69 s on 16 vCPUs (AMD EPYC).", "pymatgen, Ewald sums of magnetic dipoles: 1 s on 4 vCPUs (Intel Xeon).", "Together these used 64 vCPU-minutes."]}}